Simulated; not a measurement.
{"formula": "YSc", "space_group": "Pnma", "property": "electric field gradients and quadrupole couplings", "method": {"name": "r²SCAN", "program": "dft", "known_error": "In our tests on 74 crystals, none a known magnet or with a U, 83 quadrupole couplings lay typically 10% from the measured ones, but small ones can be far off, and in four salts with nearly degenerate d orbitals Fe's Mössbauer splittings were mostly 1.6 to 3 times too large."}, "notes": ["The gradients are for atoms at rest. Vzz is the tensor's principal value of largest size. A coupling is the size of eQVzz/h, for the isotope's tabulated quadrupole moment Q (Stone, IAEA, INDC(NDS)-0833, 2021).", "The gradients are those of the magnetic state, whose order, uneven filling of the orbitals or slight distortion can give a site a gradient or an asymmetry that the structure's symmetry forbids. Where it makes a site's atoms differ, the largest is given. An NQR line leaves out the hyperfine field of that order, which would split it.", "The remaining notes are on the crystal's structure and ground state.", "r²SCAN can give a metal moments that are too large, or that the real one lacks, and can choose the wrong order."], "caution": "Some of these results are doubtful; see the notes after them.", "structure": {"cell": {"a": 6.032, "b": 5.594, "c": 6.929}, "sites": [["Y", "4c", 0.0927, 0.25, 0.1267], ["Sc", "4c", 0.075, 0.25, 0.6232]], "relaxed_in": "r²SCAN", "starting_structure": "a calculated one from the Alexandria database"}, "values": {"sites": {"Y": {"Vzz_1e21_V_per_m2": -0.88, "asymmetry": 0.08}, "Sc": {"Vzz_1e21_V_per_m2": -0.05, "asymmetry": 0.65, "Vzz_axis": "towards a neighbouring Sc", "isotope": "45Sc", "quadrupole_coupling_size_MHz": 0.277, "highest_NQR_line_MHz": 0.057}}}, "ground_state": {"method": "r²SCAN", "program": "dft", "energy_above_hull_meV_per_atom": 34, "magnetic_order": "ferromagnetic"}, "notes_on_the_results": {"notes": ["At Y, a coarser mesh of k-points may change the gradient by up to a quarter, or by 0.04 × 10²¹ V/m² where it is small."]}, "run_times": {"this_property": ["r²SCAN single point with electric field gradients, 2 runs (8 atoms, spin-polarised): 85 s (784 k-points) and 1.7 min (1,760 k-points) on 16 vCPUs (Intel Xeon)."]}}